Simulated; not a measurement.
{"formula": "CsCuSeBr6", "space_group": "C2", "property": "spin–orbit splittings at the band edges", "method": {"name": "r²SCAN with spin–orbit coupling", "program": "dft", "known_error": "In our tests on 11 semiconductors with no atom heavier than tellurium, r²SCAN's split-off energies were typically 5% under the measured ones (in Carrier and Wei, arXiv:cond-mat/0403409), while its gaps are usually too narrow, and its spin splittings have had only one test against measurement (Sakano et al., arXiv:1205.3005)."}, "notes": ["The bands, and so the gap, were made self-consistent with spin–orbit coupling, with no atom moved.", "Coordinates of k are in the reciprocal axes of the conventional cell.", "The remaining notes are on the crystal's structure and ground state.", "r²SCAN binds monovalent Cu in halides too weakly against divalent Cu and the metal, by 0.3 to 0.5 eV for each Cu atom in our tests against measurement. So it makes the real CuCl, CuBr and CuI unstable, and halides with less Cu too stable.", "r²SCAN+rVV10 puts Cu's and Ag's filled d levels too high, so such a compound's gap is typically 1 to 2 eV too narrow, and can close."], "values": {"r²SCAN_gap_without_the_coupling_eV": 0.95, "r²SCAN_gap_with_the_coupling_eV": 0.88, "valence_top_at": "near k = (0.12, 0.96, 0.17)", "conduction_bottom_at": "near k = (0.24, 0.01, 0)", "valence_spin_splitting_meV": 22, "conduction_spin_splitting_meV": 120}, "structure": {"cell": {"a": 6.634, "b": 12.946, "c": 7.276, "beta": 97.71}, "sites": [["Cs", "2a", 0, 0, 0], ["Cu", "2b", 0, 0.4195, 0.5], ["Se", "2b", 0, 0.7079, 0.5], ["Br", "4c", 0.1697, 0.5477, 0.3343], ["Br", "4c", 0.2358, 0.823, 0.326], ["Br", "4c", 0.2376, 0.2273, 0.2096]], "relaxed_in": "r²SCAN+rVV10", "starting_structure": "a calculated one from the Alexandria database"}, "ground_state": {"method": "r²SCAN+rVV10", "program": "dft", "energy_above_hull_meV_per_atom": 135, "magnetic_order": "none"}, "notes_on_the_results": {"notes": ["Without the coupling, neither edge is a threefold level that lies clear of the other bands, so no split-off energy is given.", "Spins at the valence edge: the band's two branches lie 22 meV apart, with their spins roughly along [2 0 1]. The edge is a valley away from the k-points at which time reversal makes them meet, so it has no linear coefficient. Of such points the band comes nearest to the edge at the zone-boundary point k = (0, 1, 0), 9.0 meV lower, near which its branches part by 2αk, with α of 0.09 eV Å roughly along [1 0 0] and next to nothing across it.", "Spins at the conduction edge: the band's two branches lie 123 meV apart, with their spins roughly along [1 0 1]. The edge is a valley away from the k-points at which time reversal makes them meet, so it has no linear coefficient. Of such points the band comes nearest to the edge at the zone-boundary point k = (0.5, 0.5, −0.5), 98 meV higher, near which its branches part by 2αk, with α of 0.21 eV Å roughly along [3 3 −1], 0.08 roughly along [3 −1 1], and next to nothing at right angles to both."]}, "run_times": {"this_property": ["r²SCAN single point, 2 runs (9 atoms): 16 s (36 k-points) and 30 s (120 k-points) on 4 vCPUs (Intel Xeon).", "r²SCAN single point with band energies (9 atoms, 80 k-points, bands at 130 k-points): 20 s on 16 vCPUs (Intel Xeon).", "r²SCAN single point with band energies, 2 runs (9 atoms, 80 k-points): 29 s (bands at 15 k-points) and 37 s (bands at 36 k-points) on 4 vCPUs (Intel Xeon).", "r²SCAN+SOC single point with band energies (9 atoms, 60 k-points, with a search for the band edges over many further k-points): 69 s on 16 vCPUs (Intel Xeon).", "Together these used 31 vCPU-minutes."]}}